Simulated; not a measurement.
{"formula": "Nb3Se5", "space_group": "P1", "property": "relaxed structure and formation energy", "method": {"name": "r²SCAN", "program": "dft", "known_error": "On compounds other than oxides and halides in our tests, it missed measured formation enthalpies by 0.06 eV per atom and volumes by 1.6% on average. Its competing phases and elements may have used any of our builds. Put on one zero, their energies agreed within 0.13 meV per atom in nine of ten, but about one magnetic run in fifty ended in another state."}, "notes": ["A learned potential took the relaxation's first steps, and DFT finished it. No distortion of lower symmetry was looked for, except any that an order of spins or orbitals brings, so the crystal may be unstable against one.", "The hull is built from a list of measured and predicted phases of these elements, in the same method. Most of those were relaxed by a learned potential and then loosely by DFT, which in a few left the potential's cell as it was.", "In our tests the cohesive energies of 22 transition metals missed by 0.4 eV per atom on average, and a compound carries its elements' errors in proportion.", "A label such as Nb1 counts that element's sites, in the structure's order.", "The formation energy is relative to bcc Nb and trigonal Se."], "caution": "Some of these results are doubtful; see the notes after them.", "structure": {"cell": {"a": 8.26, "b": 9.278, "c": 9.65, "alpha": 93.96, "beta": 95.02, "gamma": 113.44}, "sites": [["Nb", "1a", 0, 0, 0], ["Nb", "1a", 0.0299, 0.8954, 0.504], ["Nb", "1a", 0.1449, 0.3107, 0.6042], ["Nb", "1a", 0.2325, 0.7058, 0.7028], ["Nb", "1a", 0.3387, 0.1051, 0.8027], ["Nb", "1a", 0.4355, 0.5025, 0.8922], ["Nb", "1a", 0.5485, 0.911, 0.0025], ["Nb", "1a", 0.5914, 0.3943, 0.5977], ["Nb", "1a", 0.6387, 0.3033, 0.1082], ["Nb", "1a", 0.7421, 0.7086, 0.2005], ["Nb", "1a", 0.8402, 0.1034, 0.2989], ["Nb", "1a", 0.9313, 0.5036, 0.4062], ["Se", "1a", 0.0023, 0.0544, 0.733], ["Se", "1a", 0.0496, 0.9546, 0.2498], ["Se", "1a", 0.1047, 0.4526, 0.8326], ["Se", "1a", 0.1338, 0.3594, 0.3414], ["Se", "1a", 0.2094, 0.8537, 0.9357], ["Se", "1a", 0.2297, 0.7515, 0.4413], ["Se", "1a", 0.3043, 0.2562, 0.0331], ["Se", "1a", 0.3252, 0.1405, 0.5343], ["Se", "1a", 0.4119, 0.6571, 0.1258], ["Se", "1a", 0.4328, 0.5713, 0.6321], ["Se", "1a", 0.5074, 0.0495, 0.233], ["Se", "1a", 0.5339, 0.9569, 0.739], ["Se", "1a", 0.598, 0.4536, 0.3316], ["Se", "1a", 0.6443, 0.3544, 0.8494], ["Se", "1a", 0.7014, 0.8518, 0.4273], ["Se", "1a", 0.7333, 0.7464, 0.9297], ["Se", "1a", 0.8044, 0.2488, 0.5318], ["Se", "1a", 0.8421, 0.1748, 0.0394], ["Se", "1a", 0.8973, 0.6507, 0.6385], ["Se", "1a", 0.937, 0.5572, 0.1457]], "relaxed_in": "r²SCAN", "before_relaxation": {"source": "a guess, made by putting other elements into another crystal's structure, and relaxing or resizing it with learned potentials", "space_group": "P1", "cell": {"a": 8.302, "b": 9.294, "c": 9.698, "alpha": 93.97, "beta": 95.27, "gamma": 113.32}, "sites": [["Nb", "1a", 0, 0, 0], ["Nb", "1a", 0.0379, 0.9029, 0.5013], ["Nb", "1a", 0.1527, 0.3132, 0.6036], ["Nb", "1a", 0.2389, 0.7104, 0.7], ["Nb", "1a", 0.3481, 0.1133, 0.7968], ["Nb", "1a", 0.4421, 0.504, 0.8882], ["Nb", "1a", 0.5585, 0.9161, 0.0005], ["Nb", "1a", 0.5978, 0.3983, 0.5964], ["Nb", "1a", 0.6443, 0.3074, 0.1047], ["Nb", "1a", 0.7491, 0.7159, 0.1961], ["Nb", "1a", 0.8468, 0.1065, 0.2934], ["Nb", "1a", 0.939, 0.5078, 0.4024], ["Se", "1a", 0.0115, 0.058, 0.7306], ["Se", "1a", 0.0561, 0.96, 0.2472], ["Se", "1a", 0.114, 0.459, 0.8286], ["Se", "1a", 0.14, 0.3619, 0.3411], ["Se", "1a", 0.2193, 0.8634, 0.9309], ["Se", "1a", 0.2346, 0.7558, 0.4395], ["Se", "1a", 0.3115, 0.2583, 0.0285], ["Se", "1a", 0.333, 0.1465, 0.5303], ["Se", "1a", 0.4187, 0.6592, 0.1193], ["Se", "1a", 0.4389, 0.5748, 0.6303], ["Se", "1a", 0.5162, 0.0553, 0.2286], ["Se", "1a", 0.5403, 0.9607, 0.7375], ["Se", "1a", 0.6084, 0.4601, 0.3287], ["Se", "1a", 0.6526, 0.3598, 0.8468], ["Se", "1a", 0.7116, 0.8582, 0.4242], ["Se", "1a", 0.7374, 0.7495, 0.9266], ["Se", "1a", 0.8126, 0.2544, 0.5281], ["Se", "1a", 0.8492, 0.1794, 0.0363], ["Se", "1a", 0.9047, 0.6549, 0.633], ["Se", "1a", 0.9409, 0.561, 0.143]]}}, "values": {"formation_energy_eV_per_atom": -1.017, "energy_above_hull_meV_per_atom": 20, "cohesive_energy_eV_per_atom": 5.01, "band_gap_eV": 0.0, "states_at_fermi_level_per_eV_per_atom": 0.1, "unenhanced_sommerfeld_coefficient_mJ_per_K2_per_mol_of_atoms": 0.23, "density_g_per_cm3": 6.66, "volume_Å3_per_atom": 20.99, "magnetic_order": "none", "dimensions_of_bonding": 3, "is_polar": true, "nearest_neighbours_Å": {"Nb–Se": 2.48}, "neighbours": {"Nb1": "6 Se at 2.48 to 2.68 Å and 1 Nb at 3.38 Å [NbSe₆ octahedron, angles 83 to 98°]", "Nb2, Nb4 and Nb9": "6 Se at 2.52 to 2.65 Å and 6 Nb at 3.44 to 3.62 Å [NbSe₆ trigonal prism]", "Nb3, Nb6, Nb7, Nb10, Nb11 and Nb12": "6 Se at 2.57 to 2.66 Å and 7 Nb at 3.35 to 3.62 Å [NbSe₆ trigonal prism]", "Nb5": "6 Se (1 at 2.59, 3 at 2.63 and 2 at 2.64 Å) and 8 Nb at 3.38 to 3.55 Å [NbSe₆ trigonal prism]", "Nb8": "6 Se at 2.49 to 2.70 Å and 4 Nb at 3.35 to 3.53 Å [NbSe₆ octahedron, angles 83 to 98°]", "Se1, Se5, Se7, Se13, Se17 and Se19": "4 Nb at 2.59 to 2.70 Å", "Se2, Se8, Se10, Se14, Se16 and Se18": "4 Nb at 2.48 to 2.66 Å", "Se3, Se4, Se6, Se11, Se12, Se15 and Se20": "3 Nb at 2.59 to 2.62 Å", "Se9": "3 Nb (2 at 2.60 and 1 at 2.65 Å)"}, "lowest_mixture_of_other_formulas": [{"formula": "Nb5Se8", "space_group": "P6_3/mmc", "share_of_atoms": 0.812, "formation_energy_eV_per_atom": -1.043, "structure_is_by_analogy": true}, {"formula": "NbSe2", "space_group": "P6_3/mmc", "share_of_atoms": 0.188, "formation_energy_eV_per_atom": -1.006, "structure_is_from": "the Materials Project"}], "energy_above_that_mixture_meV_per_atom": 20}, "notes_on_the_results": {"notes": ["The states at the Fermi level are averaged over about 0.1 eV. Its bands overlap so little that this average may be what gives it most of them, so they and the Sommerfeld coefficient are only rough.", "Through its 6 Se, each Nb shares a face with 0 to 1 Nb, edges with 3 to 7 Nb, and corners with 0 to 9 Nb (Nb–Se–Nb 132 to 170°).", "The relaxed crystal is itself among the listed phases, one built by analogy with a form of Nb₃S₅.", "No lower state came from starting with parallel or opposed spins. The relaxation ended with a net 0.06 μB in its cell of 32 atoms, which counts as only a trace, so the final run had no spin.", "It has no gap, as the valence and conduction bands overlap, by at least 0.07 eV.", "Its bands, in r²SCAN, touch or overlap only slightly, and that functional can close a real gap."]}, "run_times": {"relaxation_and_ground_state": ["The learned potential PET-MAD, first guess at the structure, which DFT may not use (32 atoms): 16 s on 4 vCPUs (AMD EPYC).", "r²SCAN single point, 12 runs: from 31 s (32 atoms, 60 k-points, light settings) to 3.1 min (64 atoms, 32 k-points, spin-polarised, light settings) on 16 vCPUs (AMD EPYC), summing to 20 min.", "r²SCAN relaxation, 2 runs (32 atoms, 64 k-points, spin-polarised, 8 steps): 6.3 to 6.7 min each on 16 vCPUs (AMD EPYC).", "r²SCAN single point with band energies, 3 runs (32 atoms, 72 k-points): from 59 s (bands at 15 k-points) to 3.1 min (bands at 202 k-points) on 16 vCPUs (AMD EPYC), summing to 5.2 min.", "Together these used 10 vCPU-hours."]}}